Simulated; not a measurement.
{"molecule": "CoH(CO)4", "what": "The cross section and rate for the ionisation of tetracarbonylhydridocobalt by electrons, with its polarisability, in the gas", "formula": "C4HCoO4", "ligands": {"CO": "carbonyl"}, "about": "Each species is calculated as one molecule in vacuum, in its lowest form found. Molecules are chosen to fill series, and some have never been made.", "series": ["The ions of MH(CO)4, in the gas", "The ions of Co(CO)4X, in the gas", "The ions of CoH(CO)ₙ, in the gas"], "method": {"structure": "The lowest form found of the neutral, a singlet, from starts that the learned potential OrbMol-v2 proposed. It was relaxed in ωB97X-D3(BJ), in PySCF.", "cross_section": "The binary-encounter-Bethe (BEB) model of Kim and Rudd (Phys. Rev. A 50, 3954), a formula with no fitted constant, on the binding and kinetic energies of Hartree–Fock orbitals from PySCF 2.15.1. Those are in def2-TZVP. The level with the largest share (97%) of the orbital that ωB97X-D3(BJ)'s ion lacks is moved to ωB97M-V's vertical ionisation energy, as is any that lies above that, and the others keep Hartree–Fock's energies, which are often too deep. The rates depend strongly on those levels, so they're rougher than the peak. It's the total over all the ions that a collision gives, but leaves out excitation followed by autoionisation. Orbitals of like energies are listed together. Atoms beyond Ne have that basis uncontracted, and SBKJC core potentials, after Huo and Kim (Chem. Phys. Lett. 319, 576). Ionisation from those cores is left out.", "on_G₀W₀'s_levels": "The same sum, on ωB97X-D3(BJ)'s orbitals in that basis, with their binding energies from PySCF's G₀W₀ (density-fitted, by analytic continuation), and with no level moved. Each estimates a band of the photoelectron spectrum, without spin–orbit coupling, though beyond about 20 eV a real band often breaks up into satellites. Levels that DFT puts deeper than 40 eV only keep DFT's energies, and are marked so. A level's make-up is Löwdin's, in the free atoms' orbitals.", "dipole_and_polarisability": "ωB97M-V without its VV10 term, in PySCF, with all electrons in x2c-TZVPPall and diffuse functions. The polarisability is the electronic part alone, from the dipole in small static fields."}, "checks_against_measurements": ["On 1 measured peak cross section of a transition metal's compound, BEB on Hartree–Fock's levels is off by 0.30 Å² (2.0%), but that is too few to judge. BEB on G₀W₀'s levels is off by 9.7%.", "The rates, and the cross sections away from the peak, aren't checked.", "On 23 measured first photoelectron bands of transition metals' compounds (mostly closed shells), G₀W₀ is off by a mean of 0.25 eV (2.6%) and at most 0.7 eV, which passes the limit of 5% that was set beforehand. Their deeper levels aren't checked.", "On 16 measured polarisabilities (of hydrides, halides, three metallocenes and OsO4), ωB97M-V is off by a mean of 0.31 Å³ (3.6%), which passes the limit of 6% that was set beforehand, as do its trends. It had no case like this one, so this counts as unchecked."], "doubts": ["Some of these results are doubtful; see the notes after them."], "vertical_ionisation_energy_eV": {"ωB97M-V": 8.53, "PBE0-D3(BJ)": 8.71, "r²SCAN-D4": 9.06, "B2GP-PLYP-D3(BJ)": 10.1}, "Hartree–Fock_orbitals_[binding_eV,kinetic_eV,electrons]": [[10.7, 140.6, 4, "moved to the ionisation energy"], [11.3, 46.3, 2], [14.4, 185.1, 4], [17.4, 57.0, 8], [17.8, 64.9, 8], [17.9, 49.7, 2], [18.5, 56.6, 4], [19.8, 51.8, 2], [22.1, 70.4, 6], [23.2, 60.3, 2], [41.3, 77.9, 6], [42.1, 78.1, 2], [81.0, 114.9, 6], [124.2, 60.6, 2], [310.0, 436.2, 8], [562.4, 794.4, 8]], "BEB_cross_section_Å²": {"10 eV": 0.183, "12 eV": 0.491, "15 eV": 1.09, "20 eV": 2.58, "30 eV": 6.64, "50 eV": 11.0, "70 eV": 12.7, "100 eV": 13.4, "200 eV": 12.0, "500 eV": 7.9, "1000 eV": 5.03}, "its_peak": {"eV": 106, "Å²": 13.4}, "BEB_rate_coefficient_for_Maxwellian_electrons_m³_per_s": {"kT = 2 eV": {"value": 2.5e-16, "with_the_methods'_highest_and_lowest_ionisation_energies": [1.2e-16, 2.5e-16]}, "kT = 3 eV": {"value": 1.7e-15, "with_the_methods'_highest_and_lowest_ionisation_energies": [1.1e-15, 1.7e-15]}, "kT = 5 eV": {"value": 1.1e-14, "with_the_methods'_highest_and_lowest_ionisation_energies": [9e-15, 1.1e-14]}, "kT = 10 eV": {"value": 6.7e-14, "with_the_methods'_highest_and_lowest_ionisation_energies": [6e-14, 6.7e-14]}}, "on_G₀W₀'s_levels": {"G₀W₀_levels_[binding_eV,kinetic_eV,electrons,make-up]": [[8.6, 139.8, 4, "57% Co 3d"], [10.0, 178.9, 4, "84% Co 3d"], [11.5, 67.7, 2, "46% H 1s, 24% Co 3d"], [15.2, 71.8, 4, "27% O 2p, 27% C 2s"], [15.2, 79.3, 2, "26% C 2s, 26% Co 3d"], [16.1, 57.1, 10, "64% O 2p, 29% C 2p"], [16.6, 53.5, 6, "59% O 2p, 34% C 2p"], [17.2, 57.6, 2, "50% O 2p"], [19.2, 71.9, 6, "53% O 2p, 20% O 2s"], [19.9, 52.4, 2, "30% C 2s, 23% O 2p"], [35.2, 79.1, 8, "57% O 2s"], [69.6, 114.5, 6, "99% Co 3p", "DFT's"], [107.6, 60.3, 2, "95% Co 3s", "DFT's"], [283.4, 435.4, 8, "99% C 1s", "DFT's"], [525.6, 793.7, 8, "100% O 1s", "DFT's"]], "BEB_cross_section_Å²": {"10 eV": 0.167, "12 eV": 0.59, "15 eV": 1.32, "20 eV": 3.73, "30 eV": 8.55, "50 eV": 13.3, "70 eV": 15.1, "100 eV": 15.8, "200 eV": 14.0, "500 eV": 9.14, "1000 eV": 5.8}, "its_peak": {"eV": 101, "Å²": 15.8}, "BEB_rate_coefficient_for_Maxwellian_electrons_m³_per_s": {"kT = 2 eV": 3e-16, "kT = 3 eV": 2.2e-15, "kT = 5 eV": 1.5e-14, "kT = 10 eV": 8.5e-14}, "agreement": "Its first level, at 8.64 eV, is 1% above ωB97M-V's vertical ionisation energy without its spin–orbit shift. Its peak is 18% above that on Hartree–Fock's levels, and its rate at kT = 3 eV is 28% above theirs."}, "in_ωB97M-V": {"dipole_moment_D": 0.53, "mean_polarisability_Å³": 13.0}, "atoms_in_ωB97X-D3(BJ)_Å": "Co 0.000 0.000 0.000; H 1.204 0.480 -0.695; C -0.740 0.382 -1.592; O -1.154 0.641 -2.617; C -1.479 -0.590 0.857; O -2.406 -0.959 1.393; C 0.410 1.374 1.083; O 0.715 2.254 1.732; C 0.996 -1.490 0.120; O 1.668 -2.404 0.165", "notes_on_the_results": {"doubts": ["The double hybrid lies 1.04 eV outside the other functionals' range for the vertical ionisation energy. Either side may be wrong, as where one determinant describes a species badly."]}, "run_times": ["ωB97X-D3(BJ) relaxations of a neutral species, with its vibrations, and its single points in four functionals and with spin–orbit coupling, and its ions at that structure, its Hartree–Fock orbitals and its dipole in small fields, in PySCF (10 atoms): 1,690 s on 8 vCPUs (AMD EPYC).", "ωB97X-D3(BJ) single points of a neutral and its cation, with the neutral's Hartree–Fock orbitals and G0W0 levels, in PySCF (10 atoms): 168 s on 8 vCPUs (AMD EPYC)."]}